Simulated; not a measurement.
{"series": "Crystals in I4/mmm with 2 As, 2 Rh and 1 X in the primitive cell: Hall coefficients", "what_changes": "the element X, and at times its site or the structure's type", "about": "These values are gathered from the members' own records, and the series may have further members that aren't given here. A pair of members is compared in the methods that have both. The methods disagree on it if two put it in opposite orders, each by more than any stated margin, and it's otherwise too close to tell if one is within that margin. Signs are counted likewise. A percentage is null where the mean size is within the margin. Agreement between methods doesn't show that they're right.", "quantities": [{"quantity": "the mean weak-field Hall coefficient at 295 K, for equal mean free paths, in 1e-10 m³/C", "methods_and_checks": ["Plane-wave PAW DFT, on perfect crystals at zero pressure, some of which may really be disordered, or stable only at another pressure or temperature. The main method is r²SCAN. Every method takes the main one's 0 K lattice. The transport is semiclassical, and the scattering isn't calculated: all states are assumed to have equal paths. The mean is a third of the Hall tensor's trace, and is negative for electrons. Our Hall coefficients missed their lab check, which was fixed beforehand for equal paths. In 15 nonmagnetic compounds at room temperature, two of them silicides and none an aluminide, the main method's differed from the measured ones by a median 59%, with one sign wrong, and 5 of 14 elements' signs were wrong too. For equal times the compounds' differed by 57%, with no sign wrong. With the phonons' own scattering they differed by 39%, with no sign wrong, in the 14 that gave a value. Most of the measurements are of films or were read off figures, and three doubtful ones were left out. Other studies of three of our worst misses, which we looked for only afterwards, differ from those used by up to tenfold and lie nearer to ours, so these figures may overstate our errors up to twofold."], "members": [{"member": "KRh2As2 (I4/mmm)", "note": "In HSE06 the program warned of a possible lower state, with a gap or unpaired spins, though true metals can get that warning too. None was searched for. In r²SCAN its ρλ differs 8.4-fold between directions, so a polycrystal's Hall coefficient can lie far from this mean.", "r²SCAN": -7.6, "PBEsol": -7.24, "LAK": -7.61, "HSE06": -7.88, "r²SCAN with spin–orbit coupling": -7.23}, {"member": "SrRh2As2 (I4/mmm)", "note": "In HSE06 the program warned of a possible lower state, with a gap or unpaired spins, though true metals can get that warning too. None was searched for. The mean Hall coefficient's sign depends on the scattering: r²SCAN's for equal paths is the opposite of that for equal times, and so may be wrong. In r²SCAN its bands' parts of the mean Hall coefficient for equal paths nearly cancel, so unequal scattering could change even its sign.", "r²SCAN": -0.318, "PBEsol": -0.354, "LAK": -0.445, "HSE06": 0.783, "r²SCAN with spin–orbit coupling": -0.111}, {"member": "CsRh2As2 (I4/mmm)", "note": "In HSE06 the program warned of a possible lower state, with a gap or unpaired spins, though true metals can get that warning too. None was searched for. In r²SCAN its ρλ differs 8.2-fold between directions, so a polycrystal's Hall coefficient can lie far from this mean.", "r²SCAN": -8.52, "PBEsol": -8.13, "LAK": -8.49, "HSE06": -9.11, "r²SCAN with spin–orbit coupling": -8.09}, {"member": "BaRh2As2 (I4/mmm)", "note": "In HSE06 the program warned of a possible lower state, with a gap or unpaired spins, though true metals can get that warning too. None was searched for. The mean Hall coefficient's sign depends on the scattering: r²SCAN's for equal paths is the opposite of that for equal times, and so may be wrong.", "r²SCAN": -0.729, "PBEsol": -0.695, "LAK": -0.878, "HSE06": 0.419, "r²SCAN with spin–orbit coupling": -0.596}], "agreement": {"margin": 0.05, "all methods": {"on_each_member's_sign": {"agree": 2, "disagree": 2}, "on_each_pair's_order": {"agree": 6, "disagree": 0}}, "PBEsol against r²SCAN": {"on_each_member's_sign": {"agree": 4, "disagree": 0}, "on_each_pair's_order": {"agree": 6, "disagree": 0}, "mean_difference": 0.187, "mean_absolute_difference_as_percent_of_the_mean_size": 4.8, "mean_absolute_difference_in_changes_between_members_as_percent_of_their_mean_size": 5.1}, "LAK against r²SCAN": {"on_each_member's_sign": {"agree": 4, "disagree": 0}, "on_each_pair's_order": {"agree": 6, "disagree": 0}, "mean_difference": -0.064, "mean_absolute_difference_as_percent_of_the_mean_size": 1.8, "mean_absolute_difference_in_changes_between_members_as_percent_of_their_mean_size": 2.1}, "HSE06 against r²SCAN": {"on_each_member's_sign": {"agree": 2, "disagree": 2}, "on_each_pair's_order": {"agree": 6, "disagree": 0}, "mean_difference": 0.345, "mean_absolute_difference_as_percent_of_the_mean_size": 18.2, "mean_absolute_difference_in_changes_between_members_as_percent_of_their_mean_size": 21.0}, "r²SCAN with spin–orbit coupling against r²SCAN": {"on_each_member's_sign": {"agree": 4, "disagree": 0}, "on_each_pair's_order": {"agree": 6, "disagree": 0}, "mean_difference": 0.285, "mean_absolute_difference_as_percent_of_the_mean_size": 6.6, "mean_absolute_difference_in_changes_between_members_as_percent_of_their_mean_size": 3.3}}}, {"quantity": "the mean weak-field Hall coefficient at 295 K, for equal relaxation times, in 1e-10 m³/C", "methods_and_checks": ["Plane-wave PAW DFT, on perfect crystals at zero pressure, some of which may really be disordered, or stable only at another pressure or temperature. The main method is r²SCAN. Every method takes the main one's 0 K lattice. The transport is semiclassical, and the scattering isn't calculated: all states are assumed to have equal times. The mean is a third of the Hall tensor's trace, and is negative for electrons. Our Hall coefficients missed their lab check, which was fixed beforehand for equal paths. In 15 nonmagnetic compounds at room temperature, two of them silicides and none an aluminide, the main method's differed from the measured ones by a median 59%, with one sign wrong, and 5 of 14 elements' signs were wrong too. For equal times the compounds' differed by 57%, with no sign wrong. With the phonons' own scattering they differed by 39%, with no sign wrong, in the 14 that gave a value. Most of the measurements are of films or were read off figures, and three doubtful ones were left out. Other studies of three of our worst misses, which we looked for only afterwards, differ from those used by up to tenfold and lie nearer to ours, so these figures may overstate our errors up to twofold."], "members": [{"member": "KRh2As2 (I4/mmm)", "note": "In HSE06 the program warned of a possible lower state, with a gap or unpaired spins, though true metals can get that warning too. None was searched for. In r²SCAN its ρλ differs 8.4-fold between directions, so a polycrystal's Hall coefficient can lie far from this mean.", "r²SCAN": -3.2, "PBEsol": -3.56, "LAK": -3.07, "HSE06": -3.12, "r²SCAN with spin–orbit coupling": -2.18}, {"member": "SrRh2As2 (I4/mmm)", "note": "In HSE06 the program warned of a possible lower state, with a gap or unpaired spins, though true metals can get that warning too. None was searched for. The mean Hall coefficient's sign depends on the scattering: r²SCAN's for equal paths is the opposite of that for equal times, and so may be wrong. In r²SCAN its bands' parts of the mean Hall coefficient for equal paths nearly cancel, so unequal scattering could change even its sign.", "r²SCAN": 0.72, "PBEsol": 0.64, "LAK": 0.655, "HSE06": 0.986, "r²SCAN with spin–orbit coupling": 0.835}, {"member": "CsRh2As2 (I4/mmm)", "note": "In HSE06 the program warned of a possible lower state, with a gap or unpaired spins, though true metals can get that warning too. None was searched for. In r²SCAN its ρλ differs 8.2-fold between directions, so a polycrystal's Hall coefficient can lie far from this mean.", "r²SCAN": -4.97, "PBEsol": -5.48, "LAK": -5.05, "HSE06": -5.27, "r²SCAN with spin–orbit coupling": -4.29}, {"member": "BaRh2As2 (I4/mmm)", "note": "In HSE06 the program warned of a possible lower state, with a gap or unpaired spins, though true metals can get that warning too. None was searched for. The mean Hall coefficient's sign depends on the scattering: r²SCAN's for equal paths is the opposite of that for equal times, and so may be wrong.", "r²SCAN": 0.209, "PBEsol": 0.179, "LAK": 0.094, "HSE06": 0.329, "r²SCAN with spin–orbit coupling": 0.205}], "agreement": {"margin": 0.05, "all methods": {"on_each_member's_sign": {"agree": 4, "disagree": 0}, "on_each_pair's_order": {"agree": 6, "disagree": 0}}, "PBEsol against r²SCAN": {"on_each_member's_sign": {"agree": 4, "disagree": 0}, "on_each_pair's_order": {"agree": 6, "disagree": 0}, "mean_difference": -0.245, "mean_absolute_difference_as_percent_of_the_mean_size": 10.8, "mean_absolute_difference_in_changes_between_members_as_percent_of_their_mean_size": 8.4}, "LAK against r²SCAN": {"on_each_member's_sign": {"agree": 4, "disagree": 0}, "on_each_pair's_order": {"agree": 6, "disagree": 0}, "mean_difference": -0.0325, "mean_absolute_difference_as_percent_of_the_mean_size": 4.3, "mean_absolute_difference_in_changes_between_members_as_percent_of_their_mean_size": 3.7}, "HSE06 against r²SCAN": {"on_each_member's_sign": {"agree": 4, "disagree": 0}, "on_each_pair's_order": {"agree": 6, "disagree": 0}, "mean_difference": 0.0415, "mean_absolute_difference_as_percent_of_the_mean_size": 8.4, "mean_absolute_difference_in_changes_between_members_as_percent_of_their_mean_size": 8.5}, "r²SCAN with spin–orbit coupling against r²SCAN": {"on_each_member's_sign": {"agree": 4, "disagree": 0}, "on_each_pair's_order": {"agree": 6, "disagree": 0}, "mean_difference": 0.453, "mean_absolute_difference_as_percent_of_the_mean_size": 20.0, "mean_absolute_difference_in_changes_between_members_as_percent_of_their_mean_size": 17.8}}}, {"quantity": "the transverse magnetoresistance at 295 K, in 10 T and for a path of 10 nm, in %", "methods_and_checks": ["Plane-wave PAW DFT, on perfect crystals at zero pressure, some of which may really be disordered, or stable only at another pressure or temperature. The main method is r²SCAN. Every method takes the main one's 0 K lattice. The transport is semiclassical, and the scattering isn't calculated: all states are assumed to have equal paths. It's a mean over three axes at right angles, and has no lab check."], "members": [{"member": "KRh2As2 (I4/mmm)", "note": "In HSE06 the program warned of a possible lower state, with a gap or unpaired spins, though true metals can get that warning too. None was searched for.", "r²SCAN": 1.6, "PBEsol": 1.3, "LAK": 1.5, "HSE06": 0.99, "r²SCAN with spin–orbit coupling": 0.95}, {"member": "SrRh2As2 (I4/mmm)", "note": "In HSE06 the program warned of a possible lower state, with a gap or unpaired spins, though true metals can get that warning too. None was searched for.", "r²SCAN": 0.89, "PBEsol": 0.91, "LAK": 0.9, "HSE06": 0.63, "r²SCAN with spin–orbit coupling": 0.74}, {"member": "CsRh2As2 (I4/mmm)", "note": "In HSE06 the program warned of a possible lower state, with a gap or unpaired spins, though true metals can get that warning too. None was searched for.", "r²SCAN": 1.3, "PBEsol": 1.2, "LAK": 1.3, "HSE06": 1.0, "r²SCAN with spin–orbit coupling": 0.73}, {"member": "BaRh2As2 (I4/mmm)", "note": "In HSE06 the program warned of a possible lower state, with a gap or unpaired spins, though true metals can get that warning too. None was searched for. In PBEsol the program warned that the magnetoresistance hadn't converged for some directions of the field.", "r²SCAN": 0.9, "PBEsol": 0.92, "LAK": 0.91, "HSE06": 0.55, "r²SCAN with spin–orbit coupling": 0.74}], "agreement": {"margin": 0.01, "all methods": {"on_each_member's_sign": {"agree": 4, "disagree": 0}, "on_each_pair's_order": {"agree": 2, "disagree": 0, "too_close_to_tell": 4}}, "PBEsol against r²SCAN": {"on_each_member's_sign": {"agree": 4, "disagree": 0}, "on_each_pair's_order": {"agree": 5, "disagree": 0, "too_close_to_tell": 1}, "mean_difference": -0.09, "mean_absolute_difference_as_percent_of_the_mean_size": 9.4, "mean_absolute_difference_in_changes_between_members_as_percent_of_their_mean_size": 42.7}, "LAK against r²SCAN": {"on_each_member's_sign": {"agree": 4, "disagree": 0}, "on_each_pair's_order": {"agree": 5, "disagree": 0, "too_close_to_tell": 1}, "mean_difference": -0.02, "mean_absolute_difference_as_percent_of_the_mean_size": 2.6, "mean_absolute_difference_in_changes_between_members_as_percent_of_their_mean_size": 13.4}, "HSE06 against r²SCAN": {"on_each_member's_sign": {"agree": 4, "disagree": 0}, "on_each_pair's_order": {"agree": 4, "disagree": 0, "too_close_to_tell": 2}, "mean_difference": -0.38, "mean_absolute_difference_as_percent_of_the_mean_size": 32.4, "mean_absolute_difference_in_changes_between_members_as_percent_of_their_mean_size": 43.5}, "r²SCAN with spin–orbit coupling against r²SCAN": {"on_each_member's_sign": {"agree": 4, "disagree": 0}, "on_each_pair's_order": {"agree": 3, "disagree": 0, "too_close_to_tell": 3}, "mean_difference": -0.383, "mean_absolute_difference_as_percent_of_the_mean_size": 32.6, "mean_absolute_difference_in_changes_between_members_as_percent_of_their_mean_size": 75.5}}}]}